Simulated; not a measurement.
{"material": "amorphous Al₈₈La₁₂ oxide", "family": "amorphous high-κ oxides", "design": {"base": "Al", "second": "La", "second_percent": 12, "third": null, "third_percent": 0, "fourth": null, "fourth_percent": 0, "nitrogen": 0}, "nominal_atomic_percent": {"Al": 35.2, "La": 4.8, "O": 60.0}, "method": "The learned potential PET-MAD-S 1.6 cooled 6 melts of about 100 atoms (starting temperature 3300 to 3600 K) at 73 to 78 K/ps, with its pressure corrected to DFT's, to 45% of their starting temperature, and then to 300 K in a few ps. r²SCAN+rVV10 then relaxed each glass's atoms and volume at 0 K. Springs kept the hot anions from pairing. So fast a quench leaves more disorder than a real glass has, and the composition may really crystallise or unmix. VASP then calculated the cells in r²SCAN+rVV10 at one k-point, without spin. A cell counts as relaxed if no force is over 0.15 eV/Å. A learned potential proposes how the ions follow a strain or a field, and directions in which it slides are pinned. That can leave one cell's modulus a fifth too high. The moduli are Voigt's averages, an upper bound. Neighbours are counted within 1.32 times the cation's usual distance to its three nearest anions, and their means are over the cations. The mean bond length averages each kind of bond's median. The formation energy is from the elements' crystals and molecules, whose runs had their own cutoff and k-meshes, with no correction. ε∞ and the Born charges are plain r²SCAN's. The spectrum is VASP's r²SCAN+U, with a U of 3 eV on La's 4f shell, in Dudarev's form. It is of independent electrons on a 2×2×2 mesh, with the empty bands raised by HSE06's shift from r²SCAN+U's levels. Tauc's line is fitted where α is 30,000 to 200,000 per cm, and no gap is given where it ends well below the cells' lowest transitions. The index is at 633 nm, from ε∞ in a finite field, with that spectrum's dispersion.", "check_against_measurements": {"summary": "Against measurements on dense films and bulk glasses of oxides and oxynitrides, this method's mean error, and its root-mean-square error in a change, were: density 1% low and 5% (45 cases); Young's modulus 18% low and 21% (29 cases); index 1% high and 3% (34 cases); dielectric constant κ 3% low and 37% (76 cases); Tauc gap 13% low and 23% (31 cases, and 1 with no value). Over amorphous materials of all sorts, they were 1% high and 2% for 50 bond lengths, and 1% high and 13% for 53 coordination numbers. No formation energy or thermal conductivity was compared. Those cases had no U on La, so the Tauc gap and the index with it haven't been compared with measurements.", "properties": {"density": {"bar": "met", "least_change_taken_as_resolved": "12%"}, "Young's modulus": {"bar": "missed, with an error in a change of 21% (23% among films), against a bar of 11% and 64% for predicting no change", "least_change_taken_as_resolved": "26%"}, "refractive index": {"bar": "missed, with an error in a change of 4.1% among films, against a bar of 3.5% and 19% for predicting no change", "least_change_taken_as_resolved": "7%"}, "dielectric constant κ": {"bar": "missed, with an error in a change of 37% (45% among films), against a bar of 15% and 90% for predicting no change", "least_change_taken_as_resolved": "57%"}, "Tauc gap": {"bar": "missed, with an error in a change of 23%, against a bar of 9% and 39% for predicting no change", "least_change_taken_as_resolved": "26%"}, "mean bond length": {"bar": "missed, with an error in a change of 2.7% among films, against a bar of 2% and 22% for predicting no change", "least_change_taken_as_resolved": "4%"}, "mean coordination number": {"bar": "missed, with an error in a change of 13% (15% among films), against a bar of 10% and 69% for predicting no change", "least_change_taken_as_resolved": "17%"}}}, "density_g_per_cm3": {"mean": 3.65, "standard_error": 0.015, "cells": 6}, "youngs_modulus_gpa": {"mean": 133.074, "standard_error": 7.275, "cells": 6}, "refractive_index": {"mean": 1.722, "standard_error": 0.001, "cells": 4}, "static_dielectric_constant": {"mean": 10.246, "standard_error": 0.537, "cells": 4}, "tauc_gap_ev": {"mean": 5.827, "standard_error": 0.044, "cells": 4}, "mean_coordination": {"mean": 4.825, "standard_error": 0.023, "cells": 6}, "mean_bond_length_angstrom": {"mean": 1.93, "standard_error": 0.005, "cells": 6}, "formation_energy_ev_per_atom": {"mean": -3.297, "standard_error": 0.004, "cells": 6}, "reuss_lower_bound_on_youngs_modulus_gpa": 123.983, "neighbours": {"Al": {"O": {"number": 4.502, "median_distance_angstrom": 1.8}}, "La": {"O": {"number": 7.172, "median_distance_angstrom": 2.524}}, "O": {"Al": {"number": 2.639, "median_distance_angstrom": 1.8}, "La": {"number": 0.578, "median_distance_angstrom": 2.524}}}, "spectrum": {"note": "Near and below the gap it includes the defect states that so fast a quench leaves.", "photon_energy_ev": [4.8, 5.3, 5.8, 6.3, 6.8, 7.3, 7.8, 8.3, 8.8], "epsilon_2": [0.0, 0.0, 0.025, 0.097, 0.285, 0.652, 1.086, 1.654, 2.064]}, "notes_on_the_results": {"remarks": ["HSE06's highest filled and lowest empty levels at Γ, which may be a defect's, lie 5.46, 5.52, 5.38, 5.70 eV apart in the cells. It puts the six levels on each side of the gap 1.18 eV further apart, on average, than r²SCAN+U does.", "Tauc's line is fitted to the cells' mean r²SCAN+U spectrum of independent electrons, raised by that much, where α is 30,000 to 200,000 cm⁻¹. α first reaches 10,000 cm⁻¹ at 6.05 eV and 100,000 cm⁻¹ at 7.25 eV.", "The cells' own indices are 1.722, 1.724, 1.723, 1.721, and those cells' mean density is 3.629 g/cm³."]}, "run_times": ["melt and quench on the learned potential PET-MAD-S 1.6 (with VASP's single points, to correct its pressure), 6 runs (100 atoms): 5,329 to 7,285 s each on 4 vCPUs (AMD EPYC).", "r²SCAN+rVV10 relaxation in VASP, 6 runs (100 atoms): 277 to 762 s each on 16 vCPUs (AMD EPYC, Intel Xeon).", "r²SCAN response to a field in VASP, 4 runs (100 atoms): 789 to 1,455 s each on 16 vCPUs (AMD EPYC, Intel Xeon).", "r²SCAN+rVV10 force constants in VASP, 4 runs (100 atoms): 581 to 1,148 s each on 16 vCPUs (AMD EPYC, Intel Xeon).", "r²SCAN+rVV10 elastic constants in VASP, 6 runs (100 atoms): 857 to 1,275 s each on 16 vCPUs (AMD EPYC, Intel Xeon).", "HSE06 levels in VASP, 4 runs (100 atoms): 142 to 311 s each on 16 vCPUs (AMD EPYC, Intel Xeon).", "r²SCAN+U levels in VASP, 4 runs (100 atoms): 128 to 319 s each on 4 vCPUs (AMD EPYC, Intel Xeon).", "r²SCAN+U optical spectrum in VASP, 4 runs (100 atoms): 445 to 734 s each on 16 vCPUs (AMD EPYC)."]}